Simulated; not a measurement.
{"formula": "Pr2GaSbO7", "space_group": "Imma", "property": "relaxed structure and formation energy", "method": {"name": "r²SCAN", "program": "our DFT code", "known_error": "On compounds of trivalent lanthanides with 4f in the core in our tests, it missed measured volumes by 1.5% and five formation enthalpies by 0.1 eV per atom on average. Its competing phases and elements may have used any of our builds. Put on one zero, their energies agreed within 0.13 meV per atom in nine of ten, but about one magnetic run in fifty ended in another state."}, "notes": ["A learned potential took the relaxation's first steps, and DFT finished it. No distortion of lower symmetry was looked for, except any that an order of spins or orbitals brings, so the crystal may be unstable against one.", "The values with spin–orbit coupling rest on a further run, with no atom moved. All the others leave it out.", "The hull is built from a list of measured and predicted phases of these elements, in the same method. Most of those were relaxed by a learned potential and then loosely by DFT, which in a few left the potential's cell as it was.", "A label such as Pr1 counts that element's sites, in the structure's order.", "Our list of phases has no other structure of this formula, so none was compared.", "Pr is calculated as trivalent, with its 4f electrons held in the core, so their moment and levels are left out. Its PAW file is pslibrary's, regenerated with an added f projector that was set by agreement with VASP.", "Holding 4f in the core leaves false steps in formation energy from one lanthanide to the next. In our tests against measurement, and relative to La₂O₃, the sesquioxides in plain r²SCAN are bound too weakly by 0.4 eV for each Pr, 0.25 for Nd and 0.1 for Sm, and too strongly by up to 0.1 for Tb to Er and 0.2 for Tm. Gd's and Lu's, with 4f in the valence, are 0.15 and 0.2 too weak on that scale. The steps are smaller in alloys. The energy above the hull mostly cancels these steps. A frozen 4f shell overstates the lanthanides' contraction. In our r²SCAN tests against measured cells, insulators' volumes were typically 2% too large with Pr or Nd and 1 to 2% too small with Dy to Tm, against 0.5% too large with Y, La or Lu. Pr's filled 4f level can really lie above the anions' bands, and narrow the gap greatly. Pr₂O₃'s measured optical gap is 3.9 eV (quoted by Boust et al., arXiv:2110.00400), while in our test HSE06 gave 5.3 with Pr's 4f shell frozen.", "The gap in r²SCAN is usually too narrow, unless a real 4f level lies inside it.", "Its values with spin–orbit coupling are our DFT code's without it, plus the changes that VASP finds in r²SCAN, since our DFT code can't add it with our PAW files that hold 4f electrons in the core."], "values": {"formation_energy_eV_per_atom": -2.686, "energy_above_hull_meV_per_atom": 18, "band_gap_eV": 2.92, "gap_is_direct": false, "least_direct_gap_eV": 3.05, "density_g_per_cm3": 6.75, "volume_Å3_per_atom": 13.09, "magnetic_order_without_4f_moments": "none", "formation_energy_with_spin_orbit_eV_per_atom": -2.678, "band_gap_with_spin_orbit_eV": 2.92, "least_direct_gap_with_spin_orbit_eV": 3.04, "dimensions_of_bonding": 3, "is_polar": false, "nearest_neighbours_Å": {"Sb–O": 1.99, "Ga–O": 2.01, "Pr–O": 2.26}, "neighbours": {"Pr1 and Pr2": "8 O (2 at 2.26 to 2.28 and 6 at 2.59 to 2.60 Å, the nearest two 180° apart)", "Ga": "6 O (2 at 2.01 and 4 at 2.06 Å) [GaO₆ octahedron, angles 83 to 97°]", "Sb": "6 O (4 at 1.99 and 2 at 2.03 Å) [SbO₆ octahedron, angles 84 to 96°]", "O1": "4 Pr (2 at 2.26 and 2 at 2.28 Å)", "O2": "2 Sb at 2.03 Å (134° apart) and 2 Pr at 2.60 Å", "O3": "2 Ga at 2.01 Å (133° apart) and 2 Pr at 2.60 Å", "O4": "1 Sb at 1.99 Å, 1 Ga at 2.06 Å (Sb–O–Ga 133°) and 2 Pr at 2.59 and 2.60 Å"}, "shortest_distances_of_other_pairs_Å": {"Pr–Pr": 3.68, "Pr–Sb": 3.68, "Ga–Ga": 3.68, "Pr–Ga": 3.71, "Ga–Sb": 3.71, "Sb–Sb": 3.74}, "lowest_mixture_of_other_formulas": [{"formula": "PrSbO4", "space_group": "P2_1/c", "share_of_atoms": 0.436, "formation_energy_eV_per_atom": -2.529, "structure_is_from": "the Materials Project"}, {"formula": "Pr3Ga5O12", "space_group": "Ia-3d", "share_of_atoms": 0.364, "formation_energy_eV_per_atom": -2.716, "structure_is_from": "the Materials Project"}, {"formula": "Pr3SbO7", "space_group": "Cmcm", "share_of_atoms": 0.2, "formation_energy_eV_per_atom": -3.061, "structure_is_from": "the Materials Project"}], "energy_above_that_mixture_meV_per_atom": 18}, "structure": {"cell": {"a": 7.357, "b": 7.472, "c": 10.481}, "sites": [["Pr", "4a", 0, 0, 0], ["Pr", "4c", 0.25, 0.25, 0.25], ["Ga", "4d", 0.25, 0.25, 0.75], ["Sb", "4b", 0, 0, 0.5], ["O", "4e", 0, 0.25, 0.1252], ["O", "4e", 0, 0.25, 0.4249], ["O", "4e", 0, 0.25, 0.827], ["O", "16j", 0.1984, 0.0439, 0.6245]], "relaxed_in": "r²SCAN", "before_relaxation": {"source": "a guess, made by putting other elements into another crystal's structure, and relaxing or resizing it with learned potentials", "space_group": "Imma", "cell": {"a": 7.35, "b": 7.466, "c": 10.476}, "sites": [["Pr", "4a", 0, 0, 0], ["Pr", "4c", 0.25, 0.25, 0.25], ["Ga", "4d", 0.25, 0.25, 0.75], ["Sb", "4b", 0, 0, 0.5], ["O", "4e", 0, 0.25, 0.1252], ["O", "4e", 0, 0.25, 0.4235], ["O", "4e", 0, 0.25, 0.8295], ["O", "16j", 0.2003, 0.0417, 0.6247]]}}, "notes_on_the_results": {"notes": ["Through its 8 O, Pr1 shares edges with 6 Pr, 4 Ga and 2 Sb. Through its 8 O, Pr2 shares edges with 6 Pr, 2 Ga and 4 Sb. Through its 6 O, Ga shares edges with 6 Pr, and corners with 2 Ga (Ga–O–Ga 133°) and 4 Sb. Through its 6 O, Sb shares edges with 6 Pr, and corners with 4 Ga and 2 Sb (Sb–O–Sb 134°).", "The formation energy is relative to double hcp Pr, α-Ga, rhombohedral Sb and O₂ molecules.", "The relaxed crystal is itself among the listed phases, one built by analogy with a form of Gd₂GaSbO₇.", "No moments survive from a start with parallel spins.", "The band gap is indirect, from a point near k = (0.63, 0, 0) to Γ. The least direct gap lies at Γ. Here k is in the reciprocal axes of the conventional cell.", "In VASP's r²SCAN, the gap with spin–orbit coupling is 2.92 eV, against 2.92 eV without it."]}, "run_times": {"relaxation_and_ground_state": ["The learned potential PET-OMat, first guess at the structure, which DFT may not use (22 atoms): 10 s on 4 vCPUs (AMD EPYC).", "Our DFT code, r²SCAN single point, 2 runs (22 atoms): 26 s (3×3×3 k-mesh, spin-polarised) and 36 s (5×5×5 k-mesh) on 4 vCPUs (Intel Xeon).", "Our DFT code, r²SCAN relaxation (22 atoms, 3×3×3 k-mesh, 5 steps): 28 s on 4 vCPUs (Intel Xeon).", "Our DFT code, r²SCAN single point with band energies (22 atoms, 3×3×3 k-mesh, bands at 55 k-points): 12 s on 16 vCPUs (Intel Xeon).", "Our DFT code, r²SCAN single point with band energies, 2 runs (22 atoms, 3×3×3 k-mesh): 14 s (bands at 10 k-points) and 15 s (bands at 11 k-points) on 4 vCPUs (Intel Xeon)."]}}